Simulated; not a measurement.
{"formula": "Y2Bi2O", "space_group": "C2/m", "property": "relaxed structure and formation energy", "method": {"name": "r²SCAN+rVV10", "program": "dft", "known_error": "On compounds with a large volume per atom in our tests, it missed measured formation enthalpies by 0.06 eV per atom and volumes by 1.7% on average. Its competing phases and elements may have used one too. Put on one zero, their energies agreed within 0.13 meV per atom in nine of ten, but about one magnetic run in fifty ended in another state."}, "notes": ["A learned potential took the relaxation's first steps, and DFT finished it. No distortion of lower symmetry was looked for, except any that an order of spins or orbitals brings, so the crystal may be unstable against one.", "The hull is built from a list of measured and predicted phases of these elements, in the same method. Most of those were relaxed by a learned potential and then loosely by DFT, which in a few left the potential's cell as it was.", "In our tests the cohesive energies of 22 transition metals missed by 0.4 eV per atom on average, and a compound carries its elements' errors in proportion.", "Without spin–orbit coupling, which lowers free atoms of Tl, Pb, Bi and Po, the cohesive energy is too high.", "The states at the Fermi level are averaged over about 0.1 eV.", "A label such as Y1 counts that element's sites, in the structure's order.", "Our list of phases has no other structure of this formula, so none was compared."], "structure": {"cell": {"a": 13.228, "b": 4.113, "c": 11.199, "beta": 123.16}, "sites": [["Y", "4i", 0.0338, 0, 0.1951], ["Y", "4i", 0.1961, 0, 0.5804], ["Bi", "4i", 0.3612, 0, 0.936], ["Bi", "4i", 0.4489, 0, 0.3371], ["O", "4i", 0.2127, 0, 0.3935]], "relaxed_in": "r²SCAN+rVV10", "before_relaxation": {"source": "a calculated one from the Alexandria database", "space_group": "C2/m", "cell": {"a": 13.532, "b": 4.116, "c": 11.4, "beta": 123.74}, "sites": [["Y", "4i", 0.0345, 0, 0.1939], ["Y", "4i", 0.1964, 0, 0.5792], ["Bi", "4i", 0.3609, 0, 0.9351], ["Bi", "4i", 0.4473, 0, 0.336], ["O", "4i", 0.2125, 0, 0.3934]]}}, "values": {"formation_energy_eV_per_atom": -1.857, "energy_above_hull_meV_per_atom": 94, "cohesive_energy_eV_per_atom": 5.18, "band_gap_eV": 0.0, "states_at_fermi_level_per_eV_per_atom": 0.22, "unenhanced_sommerfeld_coefficient_mJ_per_K2_per_mol_of_atoms": 0.51, "density_g_per_cm3": 7.97, "volume_Å3_per_atom": 25.51, "magnetic_order": "none", "formation_energy_with_spin_orbit_eV_per_atom": -1.849, "band_gap_with_spin_orbit_eV": 0.0, "states_at_fermi_level_with_spin_orbit_per_eV_per_atom": 0.26, "dimensions_of_bonding": 3, "is_polar": false, "nearest_neighbours_Å": {"Y–O": 2.19, "Bi–Bi": 3.12}, "neighbours": {"Y1": "1 O at 2.19 Å, 6 Bi (2 at 3.16, 2 at 3.25 and 2 at 3.26 Å) and 3 Y (1 at 3.62 and 2 at 3.67 Å)", "Y2": "3 O (1 at 2.22 and 2 at 2.32 Å), 5 Bi (2 at 3.27, 1 at 3.33 and 2 at 3.55 Å) and 5 Y (2 at 3.51, 1 at 3.62 and 2 at 3.67 Å)", "Bi1": "1 Bi at 3.13 Å and 5 Y (2 at 3.25, 2 at 3.26 and 1 at 3.33 Å)", "Bi2": "1 Bi at 3.12 Å and 6 Y (2 at 3.16, 2 at 3.27 and 2 at 3.55 Å)", "O": "4 Y (1 at 2.19, 1 at 2.22 and 2 at 2.32 Å)"}, "lowest_mixture_of_other_formulas": [{"formula": "Y2BiO2", "space_group": "I4/mmm", "share_of_atoms": 0.5, "formation_energy_eV_per_atom": -2.989, "structure_is_from": "the Materials Project"}, {"formula": "YBi", "space_group": "Fm-3m", "share_of_atoms": 0.4, "formation_energy_eV_per_atom": -1.141, "structure_is_from": "the Materials Project"}, {"formula": "Bi", "share_of_atoms": 0.1}], "energy_above_that_mixture_meV_per_atom": 94}, "notes_on_the_results": {"notes": ["The values with spin–orbit coupling rest on a further run, with no atom moved. All the others leave it out. The coupling's change in the states at the Fermi level is only rough, above all near a band's edge, since its tetrahedra aren't corrected for the bands' curvature.", "Through its 1 O, Y1 shares corners with 3 Y (Y–O–Y 109 to 110°). Through its 3 O, Y2 shares edges with 2 Y, and corners with 5 Y (Y–O–Y 109 to 125°). That count leaves out Bi.", "The formation energy is relative to hcp Y (ferromagnetic in r²SCAN+rVV10, unlike the real metal; the moments lower that metal by about 40 meV per Y atom), rhombohedral Bi and O₂ molecules.", "No lower state came from starting with parallel spins.", "Its electrons could fill whole bands, but these overlap the next by at least 0.80 eV."]}, "run_times": {"relaxation_and_ground_state": ["The learned potential PET-MAD, first guess at the structure, which DFT may not use (10 atoms): 16 s on 4 vCPUs (AMD EPYC).", "r²SCAN+rVV10 single point, 5 runs (10 atoms): from 9 s (36 k-points, spin-polarised) to 24 s (144 k-points, spin-polarised, light settings) on 4 vCPUs, summing to 95 s.", "r²SCAN+rVV10 relaxation (10 atoms, 160 k-points, 7 steps): 59 s on 4 vCPUs (Intel Xeon Platinum 8259CL).", "r²SCAN+rVV10 single point with band energies (10 atoms, 180 k-points, bands at 239 k-points): 53 s on 4 vCPUs (Intel Xeon 6975P-C).", "r²SCAN+rVV10 single point with density of states (10 atoms, 108 k-points, 864-point k-mesh for the density of states): 31 s on 4 vCPUs (Intel Xeon 6975P-C).", "r²SCAN+rVV10+SOC single point with density of states (10 atoms, 108 k-points, 864-point k-mesh for the density of states): 32 s on 16 vCPUs (AMD EPYC).", "Together these used 25 vCPU-minutes."]}}